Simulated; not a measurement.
{"material": "amorphous Ni₅₂W₃₆N₁₂", "family": "amorphous metals", "design": {"base": "Ni", "second": "W", "second_percent": 36, "third": "N", "third_percent": 12, "fourth": null, "fourth_percent": 0}, "nominal_atomic_percent": {"N": 12.0, "Ni": 52.0, "W": 36.0}, "method": "One cell of this glass, which learned potentials quenched from the melt and DFT then relaxed. One cell's values scatter about the glass's. Where there is nitrogen, springs keep its atoms from pairing while a cell is hot, so a real melt might lose that nitrogen as gas. So fast a quench leaves more disorder than a real glass has, and the composition may really crystallise or unmix. VASP then calculated the cells in r²SCAN at one k-point, without spin. A cell counts as relaxed if no force is over 0.15 eV/Å. For the moduli, our DFT code relaxed the atoms of this cell further, to a tolerance of 0.01 eV/Å, in r²SCAN at one k-point, at VASP's volume and with spin treated as in VASP. No atom moved by more than 0.10 Å. Our DFT code then relaxed the atoms again under each of six strains, at ±1%. A cell gives no moduli if an atom then moves by over 0.15 Å. One k-point is coarse for a metal, so a finer mesh could move the moduli either way. The moduli are Voigt's averages, an upper bound. Neighbours are counted within the mean of their solid-angle shells (but within 0.4 Å of the sum of their covalent radii for a pair with N), and their means are over the atoms. The mean bond length averages each kind of bond's median. The formation energy is from the elements' crystals and molecules, whose runs had their own cutoff and k-meshes, with no correction.", "check_against_measurements": {"summary": "Against measurements on amorphous metals, this method's mean error, and its root-mean-square error in a change, were: density 3% high and 9% (31 cases); Young's modulus 9% low and 17% (58 cases, and 2 with no value). Over amorphous materials of all sorts, they were 1% high and 2% for 50 bond lengths, and 1% high and 13% for 53 coordination numbers. No formation energy or thermal conductivity was compared. Magnetisations were compared almost only for alloys rich in Fe, Co and Ni. The spins start parallel, so a dilute alloy can keep a moment here and really be no ferromagnet, as Co₄₅Y₅₅ did, with 0.12 T. Moduli for which DFT relaxed the atoms under strain, as here, weren't compared with measurements. In those that were, a learned potential proposed how the atoms shift, which relaxes them less fully, and so gives stiffer values. So this record's method is probably further below measured moduli, on average, than that comparison shows.", "properties": {"density": {"bar": "missed, with an error in a change of 9%, against a bar of 5.5% and 80% for predicting no change", "least_change_taken_as_resolved": "10%"}, "Young's modulus": {"bar": "unchecked", "least_change_taken_as_resolved": "22%"}}}, "atoms_in_the_cell": {"N": 12, "Ni": 52, "W": 36}, "density_g_per_cm3": 13.366, "youngs_modulus_gpa": 154.193, "mean_coordination": 10.96, "mean_bond_length_angstrom": 2.56, "formation_energy_ev_per_atom": 0.101, "bulk_modulus_gpa": 237.722, "shear_modulus_gpa": 55.39, "failures": [], "structure_from_the_learned_potential": {"cubic_cell_side_angstrom": 10.668, "positions_angstrom": {"N": [[1.348, 5.855, 9.003], [0.299, 8.39, 10.465], [4.445, 5.758, 9.524], [6.633, 6.0, 3.687], [1.979, 3.346, 3.184], [7.5, 6.047, 1.05], [2.708, 4.025, 10.525], [1.758, 5.988, 2.367], [7.995, 8.775, 9.739], [9.251, 4.375, 2.809], [4.556, 5.132, 1.58], [10.098, 5.634, 0.323]], "Ni": [[2.135, 1.421, 6.213], [5.951, 8.422, 4.918], [7.979, 7.242, 2.539], [4.412, 1.158, 5.564], [5.748, 2.977, 6.65], [3.981, 0.839, 7.825], [5.041, 9.766, 6.611], [9.131, 1.428, 1.211], [8.939, 9.759, 8.388], [4.345, 9.105, 1.375], [6.795, 8.463, 0.559], [3.744, 7.809, 5.851], [9.977, 7.755, 3.72], [9.595, 5.902, 6.962], [0.527, 8.515, 1.733], [9.539, 2.748, 9.843], [4.148, 3.596, 4.929], [5.463, 1.574, 9.548], [0.301, 6.055, 5.152], [1.751, 0.148, 9.249], [7.959, 2.971, 2.962], [1.49, 7.949, 6.307], [9.311, 1.325, 8.013], [6.788, 4.301, 4.61], [2.795, 9.932, 5.407], [6.413, 9.189, 2.736], [2.896, 7.243, 1.583], [7.344, 9.091, 6.646], [7.86, 2.346, 5.602], [0.88, 2.314, 8.308], [0.771, 1.746, 0.234], [1.541, 3.637, 5.037], [7.064, 0.766, 2.448], [2.435, 3.056, 1.399], [9.32, 3.53, 7.428], [5.879, 4.029, 2.307], [0.491, 0.378, 2.194], [7.828, 0.796, 9.88], [5.071, 4.777, 8.054], [2.191, 8.797, 10.537], [3.996, 10.318, 9.912], [2.633, 5.65, 5.668], [6.654, 0.152, 4.91], [2.435, 9.63, 2.944], [4.188, 8.105, 3.52], [6.845, 2.41, 0.725], [8.239, 9.185, 4.323], [9.082, 5.164, 9.234], [5.894, 0.028, 0.653], [4.646, 10.662, 3.322], [8.91, 0.092, 6.066], [4.639, 1.937, 1.675]], "W": [[10.498, 2.044, 5.82], [4.492, 7.747, 10.027], [6.205, 9.511, 8.988], [9.733, 8.369, 6.256], [1.876, 7.399, 3.926], [3.02, 2.217, 9.657], [0.603, 10.341, 7.178], [5.608, 6.741, 2.028], [8.184, 7.355, 8.273], [6.809, 0.87, 7.387], [9.176, 0.983, 3.794], [8.465, 4.247, 0.875], [0.772, 4.293, 10.328], [7.872, 6.743, 5.146], [9.416, 4.262, 4.886], [10.266, 10.318, 10.364], [3.272, 3.355, 7.18], [0.063, 2.949, 2.656], [7.195, 3.251, 9.025], [7.318, 4.96, 7.029], [0.418, 9.9, 4.427], [3.273, 4.944, 3.045], [10.509, 5.858, 2.318], [4.77, 3.987, 10.587], [3.098, 9.007, 8.001], [5.715, 7.322, 7.309], [2.774, 0.461, 1.133], [6.59, 5.979, 9.925], [2.665, 1.513, 3.694], [0.436, 7.644, 8.628], [8.884, 9.614, 2.022], [5.783, 2.16, 3.927], [3.034, 6.337, 8.038], [9.145, 7.478, 0.264], [0.894, 4.636, 7.376], [5.026, 5.995, 4.982]]}}, "structure_relaxed_by_dft": {"cubic_cell_side_angstrom": 10.692, "positions_angstrom": {"N": [[1.387, 5.794, 8.941], [0.302, 8.361, 10.489], [4.469, 5.772, 9.54], [6.715, 6.087, 3.758], [1.975, 3.416, 3.15], [7.409, 6.069, 1.062], [2.698, 4.003, 10.509], [1.789, 5.947, 2.35], [8.14, 8.86, 9.837], [9.324, 4.373, 2.815], [4.618, 5.114, 1.461], [10.129, 5.635, 0.34]], "Ni": [[2.08, 1.57, 5.982], [5.928, 8.569, 5.003], [7.995, 7.214, 2.52], [4.457, 1.236, 5.71], [5.832, 3.02, 6.668], [3.304, 0.675, 7.744], [5.048, 9.899, 6.837], [9.091, 1.387, 1.232], [9.043, 9.79, 8.352], [4.376, 9.121, 1.348], [6.796, 8.379, 0.599], [3.768, 7.898, 5.888], [9.942, 7.767, 3.715], [9.654, 5.905, 7.031], [0.568, 8.568, 1.811], [9.532, 2.761, 9.919], [4.165, 3.69, 5.002], [5.407, 1.464, 9.318], [0.267, 6.126, 5.178], [1.611, 0.068, 9.397], [7.994, 2.973, 2.979], [1.499, 7.989, 6.262], [9.408, 1.333, 8.076], [6.798, 4.353, 4.597], [2.808, 10.045, 5.469], [6.45, 9.192, 2.757], [2.969, 7.244, 1.622], [7.377, 9.157, 6.706], [7.895, 2.372, 5.586], [0.944, 2.302, 8.298], [0.682, 1.73, 0.255], [1.5, 3.736, 4.984], [7.031, 0.776, 2.476], [2.423, 2.981, 1.364], [9.35, 3.543, 7.475], [5.95, 3.996, 2.193], [0.482, 0.387, 2.226], [7.814, 0.806, 9.869], [5.12, 4.827, 8.029], [2.2, 8.777, 10.631], [3.985, 10.335, 9.874], [2.641, 5.717, 5.559], [6.653, 0.238, 4.973], [2.444, 9.704, 3.047], [4.212, 8.187, 3.544], [6.861, 2.379, 0.674], [8.228, 9.252, 4.412], [9.077, 5.147, 9.268], [5.894, 0.0, 0.623], [4.688, 10.682, 3.356], [8.992, 0.111, 6.104], [4.661, 1.895, 1.548]], "W": [[10.477, 2.095, 5.813], [4.489, 7.748, 10.038], [6.3, 9.476, 9.096], [9.787, 8.399, 6.324], [1.873, 7.397, 3.87], [2.976, 2.14, 9.734], [0.733, 10.433, 7.127], [5.585, 6.687, 2.187], [8.27, 7.398, 8.346], [6.961, 0.89, 7.413], [9.174, 0.963, 3.797], [8.39, 4.298, 0.884], [0.792, 4.295, 10.314], [7.84, 6.819, 5.285], [9.442, 4.297, 4.881], [10.152, 10.258, 10.463], [3.379, 3.235, 7.255], [0.074, 2.915, 2.647], [7.177, 3.296, 9.064], [7.38, 4.993, 7.077], [0.37, 9.869, 4.43], [3.348, 4.937, 2.964], [10.557, 5.861, 2.328], [4.767, 3.951, 10.489], [2.991, 8.898, 8.096], [5.773, 7.399, 7.373], [2.751, 0.4, 1.155], [6.612, 5.992, 9.911], [2.825, 1.654, 3.635], [0.621, 7.621, 8.673], [8.914, 9.597, 2.109], [5.702, 2.214, 3.884], [3.09, 6.25, 7.899], [9.231, 7.491, 0.308], [0.96, 4.589, 7.3], [5.04, 6.071, 4.989]]}}, "run_times": ["tight r²SCAN relaxation in our DFT code, 5 runs (100 atoms): 30 to 112 s each on 16 vCPUs (AMD EPYC, Intel Xeon).", "r²SCAN relaxations in our DFT code at a strain of each sign, 22 runs (100 atoms): 61 to 251 s each on 16 vCPUs (AMD EPYC, Intel Xeon)."]}